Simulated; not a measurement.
{"fragment": "CH3CH2CH", "formula": "C3H6", "face": "δ-Ni₂Si(100)", "about": "Part of a network of reactions for the thermal atomic layer deposition of Ni2Si on itself. The slab was cut from the crystal at rev-vdW-DF2's lattice (a = 5.016, b = 3.715, c = 7.040 Å), and is 6.9 Å thick, with its lowest 44% of atoms held and Ni outermost. In rev-vdW-DF2 it had the lowest surface energy, by only 1 to 3%, of 57 endings of 9 low-index faces that aren't polar, each in its smallest cell, at chemical potentials midway between those of the film's equilibria with its two neighbouring solids. In rev-vdW-DF2's tests of this slab with Cl, CO and an adatom, a finer k-mesh than the energies' moved an energy of adsorption by up to 0.007 eV (0.5%), a wider cell (where the site was the same) by 0.009 eV (0.7%), and more held layers by 0.07 eV (5.0%), where the percentages are of those energies' mean size. The film is taken to be this form of the crystal, though it may grow in another, or be amorphous.", "method": "Plane-wave PAW DFT. rev-vdW-DF2 made the structures and vibrations, from starts that learned potentials proposed, and r²SCAN+rVV10, optB88-vdW and RPBE are single points on those structures. optB88-vdW is close kin to rev-vdW-DF2, so their agreement shows little, and RPBE has no dispersion, so it binds large fragments too weakly. A star marks what is adsorbed. Each fragment is alone in its cell on a clean face, where a film that grows is crowded and rough. Energies are electronic, with no zero-point energy unless they say so. The slab is Ni48Si24, with its lowest 32 atoms held, in a cell of 1.05 nm² by 25 Å, with a dipole correction. Its k-mesh is 2×2 shifted for structures and 3×3 for energies, which are extrapolated from a Gaussian smearing of 0.2 eV. Each energy had a search for lower electronic states. rev-vdW-DF2's also tested for a magnet, and the other methods have spin only where it found one. Free molecules and solids were relaxed in rev-vdW-DF2 too, in cells and meshes of their own, and each method has one cutoff for them and the slab. Atoms count as bonded within 1.22 times the sum of their covalent radii plus 0.1 Å, and hollows of different stacking aren't told apart. Wavenumbers are with the slab held still, so by the reduced mass the stretch of a bond to one of its atoms is too low, by up to about half where that atom is much the lighter.", "search": "The learned potential PET-MAD relaxed 112 starts, which were made by docking it at random sites. It then tried 64 changes to the lowest. Another learned potential relaxed 144 more starts. DFT relaxed 5 of the proposed structures.", "known_errors": ["Against 9 binding energies of H, O and small molecules on Ru, Rh and Ir, derived from measurements, the mean absolute error was 0.33 eV (29% of the mean size) in rev-vdW-DF2, 0.49 (43%) in r²SCAN+rVV10, 0.33 (29%) in optB88-vdW and 0.29 (25%) in RPBE. In rev-vdW-DF2, all of them were too strong. RPBE's error is mostly that of NH₃ and two alkanes, which it binds too weakly or not at all. In rev-vdW-DF2, 7 differences between them of over 0.2 eV (0.61 on average) were 25% off, and 100% had the right sign. So rev-vdW-DF2 missed our pass mark (0.2 eV and 25%, with differences under 50% off and 85% right in sign). Trends between faces are barely tested. No measured case had a halogen, a precursor or a large ligand, or was on Mo or a compound.", "A random 75 early fragments were searched again, about three times as hard and from another seed. In rev-vdW-DF2 that found a state over 0.1 eV lower (3% of a mean formation energy) in 6 of them, by at most 0.8 eV. The larger ones among them had had about 50 to 65 starts on PET-MAD, where later ones have 112."], "first_starts_that_became_something_else_on_PET-MAD": {"CH3CHCH2*": 1}, "formation_energy_eV": {"reaction": "3 CH4(g) → CH3CH2CH* + 3 H2(g)", "rev-vdW-DF2": 2.04, "r²SCAN+rVV10": 2.24, "optB88-vdW": 1.99, "RPBE": 3.01, "range": "1.02 eV, 44% of their mean size (0.25 eV without RPBE)", "signs": "agree"}, "in_rev-vdW-DF2": {"bonded": "C to 1 Ni and 1 Si", "bonds_to_the_slab_Å": {"C1–Si(s)": [1.87], "C1–Ni(s)": [2.01]}, "own_bonds_Å": {"C1–H2": 1.1, "C1–C3": 1.51, "C3–H4": 1.1, "C3–H5": 1.11, "C3–C6": 1.53, "C6–H7": 1.1, "C6–H8": 1.1, "C6–H9": 1.1}, "bader_charge_e": -0.75, "bader_charges_e": {"C1": -0.83, "H2": 0.03, "C3": 0.06, "H4": -0.01, "H5": 0.0, "C6": 0.03, "H7": -0.0, "H8": -0.01, "H9": -0.02}, "work_function_eV": {"clean": 4.95, "with_it": 4.7}, "d_band_centre_of_the_bonded_atoms_when_clean_eV": -1.64, "largest_move_of_a_slab_atom_Å": 0.13, "wavenumbers_cm-1": "50 71 125 205 227 294 454 546 753 773 891 985 1014 1067 1187 1233 1288 1346 1412 1433 1439 2895 2909 2925 2960 2981 3005", "poses_and_their_eV_above_it_on_the_structures_mesh": [["C to 1 Ni and 1 Si", 0.0], ["C to 1 Ni and 1 Si; C to 1 Ni; H to 1 Ni", 0.17], ["C to 2 Ni and 1 Si", 0.34]], "structure_Å": "C1 0.00 0.00 0.95; H2 0.72 -0.72 1.39; C3 -0.82 0.71 2.00; H4 -1.55 1.39 1.53; H5 -1.42 -0.04 2.55; C6 0.05 1.48 2.99; H7 -0.56 1.95 3.78; H8 0.79 0.83 3.48; H9 0.61 2.28 2.46; Si(s) 0.73 0.88 -0.53; Ni(s) -0.92 -0.85 -0.61"}, "run_times": ["a search for a fragment's poses with the learned potential PET-MAD (81 atoms): 484 s on 16 vCPUs (AMD EPYC).", "relaxations with a learned potential, and not DFT (81 atoms): 26 s on one shared H100.", "rev-vdW-DF2 relaxation of a slab, 6 runs (72 to 81 atoms): 23 to 187 s each on 16 vCPUs (AMD EPYC, Intel Xeon).", "rev-vdW-DF2 single point on a slab, with a search for lower electronic states, 3 runs (72 to 81 atoms): 17 to 265 s each on 16 vCPUs (AMD EPYC).", "r²SCAN+rVV10 single point on a slab, with a search for lower electronic states, 2 runs (72 to 81 atoms): 100 to 149 s each on 16 vCPUs (AMD EPYC).", "optB88-vdW single point on a slab, with a search for lower electronic states, 2 runs (72 to 81 atoms): 37 to 74 s each on 16 vCPUs (AMD EPYC).", "RPBE single point on a slab, with a search for lower electronic states, 2 runs (72 to 81 atoms): 30 to 39 s each on 16 vCPUs (AMD EPYC).", "rev-vdW-DF2 force constants of an adsorbate by finite differences in the DFT code, 2 runs (81 atoms): 305 to 409 s each on 16 vCPUs (AMD EPYC)."]}